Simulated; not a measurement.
{"formula": "FrSnSbTe3", "space_group": "P2_1/m", "property": "Mössbauer parameters", "of": {"nucleus": "119Sn"}, "method": {"name": "r²SCAN+rVV10", "program": "dft", "known_error": "In our tests its isomer shifts missed 27 measured ones by 0.12 mm/s on average, and its splittings were typically a quarter off, and too large for tin(II)."}, "notes": ["The parameters are for atoms at rest. Velocities are for the γ ray of 23.87 keV. The splitting has the sign of eQVzz, for the excited level's tabulated quadrupole moment Q of −132 mb (Stone, IAEA, INDC(NDS)-0833, 2021).", "The isomer shift is against CaSnO₃ or SnO₂, from the density at the nucleus by a straight line that is fitted to the measured shifts of 27 sites. How well it ranks similar crystals hasn't been tested.", "Spin–orbit coupling is left out, which can move the gradients at and beside Sn, Sb and Te. In our tests it moved some heavy elements' by next to nothing, and Bi's in Bi₂Se₃ by over half.", "The remaining notes are on the crystal's structure and ground state.", "Nearly all the compounds of Fr from which the hull is built are copies of like elements' compounds, so a missing competing phase is likelier than usual.", "Without spin–orbit coupling, a narrow gap in r²SCAN+rVV10 of a compound of Sb, Te, Hg or Tl can be too wide as well as too narrow.", "With spin–orbit coupling a gap in r²SCAN+rVV10 is usually too narrow, so it needn't be nearer the real one than the gap without."], "structure": {"cell": {"a": 9.871, "b": 4.396, "c": 12.185, "beta": 112.85}, "sites": [["Fr", "2e", 0.2243, 0.25, 0.2717], ["Sn", "2e", 0.1268, 0.25, 0.5525], ["Sb", "2e", 0.6302, 0.25, 0.1524], ["Te", "2e", 0.1318, 0.25, 0.789], ["Te", "2e", 0.603, 0.25, 0.9036], ["Te", "2e", 0.6595, 0.25, 0.4229]], "relaxed_in": "r²SCAN+rVV10", "starting_structure": "a guess, made by putting other elements into another crystal's structure, with its cell estimated from like compounds, by learned potentials and a fit to DFT's volumes"}, "values": {"sites": {"Sn": {"isomer_shift_mm_per_s": 2.83, "quadrupole_splitting_mm_per_s": 0.82, "Vzz_1e21_V_per_m2": -9.89, "asymmetry": 0.06, "Vzz_axis": "at 44° to its shortest bond (to Te)"}}}, "ground_state": {"method": "r²SCAN+rVV10", "program": "dft", "energy_above_hull_meV_per_atom": 4, "magnetic_order": "none"}, "notes_on_the_results": {"notes": ["By Löwdin's projections, Sn's valence shell holds 1.68 s and 2.23 p electrons, of which the p orbital along the axis of Vzz holds 0.82 electrons, and the two across it 0.71 each on average. These counts move charge from anions to cations, so they compare only between sites with like neighbours, and to about 0.03 electron. In our tests an imbalance of under 0.2 electron followed the gradient poorly. In a few test crystals an s electron was worth about +3.6 mm/s of shift, and a p electron −0.4."]}, "run_times": {"this_property": ["r²SCAN+rVV10 single point with electric field gradients (12 atoms, 72 k-points): 28 s on 16 vCPUs (Intel Xeon).", "r²SCAN+rVV10 single point (12 atoms, 72 k-points): 38 s on 16 vCPUs (Intel Xeon).", "Together these used 18 vCPU-minutes."]}}